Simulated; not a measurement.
{"formula": "Ti5VCo4", "space_group": "P4/mmm", "property": "Bader charges", "method": {"name": "r²SCAN, with Bader's analysis of the density", "program": "our DFT code", "known_error": "In our tests on over 100 crystals, our DFT code's and VASP's mean charges of an element differed by 0.01 e in the median, and by about 0.3 e at most, in perchlorates, where our DFT code's match a calculation with all the electrons."}, "notes": ["Sites are numbered by element in the order of the structure's list, and are given only where an element's atoms differ by 0.05 e or more.", "A Bader charge is not an oxidation state: in a salt it's usually smaller, and in an alloy it also counts how the atoms share the space.", "Our own script averages the atoms' charges, and gives any maximum of the density on a bond between two like atoms of a non-metal or metalloid to those atoms.", "Electrons between the atoms, as in an electride, count as an atom's unless the density has a maximum there.", "The remaining notes are on the crystal's structure and ground state.", "r²SCAN puts the magnetic metals Cr, Fe and Co too low in energy beside many of their compounds, so one that has been made can seem unstable, most of all where that element is among its competing phases.", "r²SCAN can give a metal moments that are too large, or that the real one lacks, and can choose the wrong order."], "structure": {"cell": {"a": 3.003, "c": 15.202}, "sites": [["Ti", "1a", 0, 0, 0], ["Ti", "2g", 0, 0, 0.1959], ["Ti", "2g", 0, 0, 0.3925], ["V", "1d", 0.5, 0.5, 0.5], ["Co", "2h", 0.5, 0.5, 0.098], ["Co", "2h", 0.5, 0.5, 0.291]], "relaxed_in": "r²SCAN", "starting_structure": "a calculated one from the Alexandria database"}, "values": {"mean_charges_e": {"Ti": 1.18, "V": -0.58, "Co": -1.33}, "charges_of_unlike_sites_e": {"Ti1": 1.33, "Ti2": 1.32, "Ti3": 0.97, "Co1": -1.31, "Co2": -1.36}, "mean_basin_volumes_Å3": {"Ti": 10.5, "V": 16.7, "Co": 17.0}}, "ground_state": {"method": "r²SCAN", "program": "our DFT code", "energy_above_hull_meV_per_atom": 18, "magnetic_order": "ferrimagnetic"}, "run_times": {"this_property": ["Our DFT code, r²SCAN single point with Bader charges (10 atoms, 676 k-points, spin-polarised): 31 s on 16 vCPUs (AMD EPYC)."]}}